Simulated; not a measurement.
{"formula": "ThN", "space_group": "Fm-3m", "property": "relaxed structure and ground state", "method": {"name": "rVV10", "program": "VASP 6.6.1", "in_general": "The crystal is relaxed with density functional theory in VASP, a plane-wave PAW code, using rVV10, a nonlocal van der Waals functional, with spin. DFT starts from a learned potential's guess (PET-MAD or PET-OMat) where that lies near the starting structure, and from the starting structure too where the guess goes far. A few collinear magnetic orders are tried wherever a moment survives, and the relaxation keeps the starting symmetry unless such an order lowers it. All this is at 0 K, for perfectly ordered crystals, without zero-point energy, spin–orbit coupling or a Hubbard U. VASP gives the energies, forces and stresses, and our own optimiser moves the atoms and the cell, with the stress corrected for the finite cutoff."}, "notes": ["Thorium has no stable isotope, so this crystal is radioactive."], "structure": {"cell": {"a": 5.226}, "sites": [["Th", "4a", 0, 0, 0], ["N", "4b", 0.5, 0.5, 0.5]], "relaxed_in": "rVV10", "starting_structure": "a measured one from the Crystallography Open Database", "before_relaxation": {"space_group": "Fm-3m", "cell": {"a": 5.15}, "sites": [["Th", "4a", 0, 0, 0], ["N", "4b", 0.5, 0.5, 0.5]]}}, "values": {"volume_Å3_per_atom": 17.84, "density_g_per_cm3": 11.45, "formation_energy_eV_per_atom": -1.632, "band_gap_eV": 0.0, "magnetic_order": "none"}, "measured": ["Measured at an unlisted temperature: a = 5.150 Å (Holleck and Smailos, Journal of Nuclear Materials 91, 237, 1980; COD 1538279). The relaxed volume is 4.5% larger."], "notes_on_the_results": {"notes": ["Relaxed ThN: space group Fm-3m, 2 atoms in the primitive cell, 17.84 Å³ per atom, 11.45 g/cm³", "Neighbours: Th has 6 N at 2.61 Å and 12 Th at 3.70 Å [ThN₆ octahedron]. N has 6 Th at 2.61 Å.", "Formation energy: −1.632 eV per atom, from fcc Th (space group Fm-3m) and N₂ molecules.", "Magnetism: no moments. No lower state came from starting with parallel spins. The first, coarse run had moments, which died in the relaxation.", "Band gap (rVV10): none, so it is a metal. The density of states at the Fermi level, averaged over about 0.1 eV, is 0.55 per eV per atom."]}, "run_times": {"this_calculation": ["VASP, rVV10 single point, 3 runs (2 atoms, light settings): from 13 s (5×5×5 k-mesh, spin-polarised) to 19 s (10×10×10 k-mesh, spin-polarised) on 16 vCPUs (AMD EPYC), summing to 47 s.", "The learned potential PET-OMat, finite-difference Hessian to precondition DFT's relaxation, 3 runs (2 atoms): 8 to 12 s each on 4 vCPUs (Intel Xeon), summing to 30 s.", "VASP, rVV10 relaxation, 3 runs (2 atoms, 3 steps): from 47 s (15×15×15 k-mesh) to 59 s (11×11×11 k-mesh, spin-polarised) on 16 vCPUs (AMD EPYC), summing to 2.6 min.", "VASP, rVV10 single point with band energies (2 atoms, 11×11×11 k-mesh, bands at 108 k-points): 20 s on 16 vCPUs (AMD EPYC).", "Together these used 62 vCPU-minutes."]}}